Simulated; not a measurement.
{"formula": "Tl4GeSiS6", "space_group": "P1", "property": "Bader charges", "method": {"name": "r²SCAN+rVV10, with Bader's analysis of the density", "program": "our DFT code", "known_error": "In our tests on over 100 crystals, our DFT code's and VASP's mean charges of an element differed by 0.01 e in the median, and by about 0.3 e at most, in perchlorates, where our DFT code's match a calculation with all the electrons."}, "notes": ["Sites are numbered by element in the order of the structure's list, and are given only where an element's atoms differ by 0.05 e or more.", "A Bader charge is not an oxidation state: in a salt it's usually smaller, and in an alloy it also counts how the atoms share the space.", "Our own script averages the atoms' charges, and gives any maximum of the density on a bond between two like atoms of a non-metal or metalloid to those atoms.", "The values leave out spin–orbit coupling.", "The remaining notes are on the crystal's structure and ground state.", "The gap in r²SCAN+rVV10 is typically 20 to 30% too narrow, by our tests."], "values": {"mean_charges_e": {"Tl": 0.63, "Ge": 1.4, "Si": 2.67, "S": -1.1}, "charges_of_unlike_sites_e": {"S1": -1.28, "S2": -1.13, "S3": -0.9, "S4": -1.13, "S5": -1.26, "S6": -0.89}, "mean_basin_volumes_Å3": {"Tl": 30.0, "Ge": 12.6, "Si": 5.7, "S": 29.1}}, "structure": {"cell": {"a": 6.689, "b": 6.597, "c": 8.36, "alpha": 90.88, "beta": 68.49, "gamma": 68.04}, "sites": [["Tl", "1a", 0, 0, 0], ["Tl", "1a", 0.1413, 0.2563, 0.4384], ["Tl", "1a", 0.3661, 0.3743, 0.7804], ["Tl", "1a", 0.5122, 0.6236, 0.2226], ["Ge", "1a", 0.6856, 0.7692, 0.7929], ["Si", "1a", 0.8235, 0.8628, 0.4272], ["S", "1a", 0.0008, 0.6156, 0.2054], ["S", "1a", 0.0136, 0.7948, 0.5977], ["S", "1a", 0.4978, 0.0274, 0.0225], ["S", "1a", 0.5009, 0.8434, 0.606], ["S", "1a", 0.7493, 0.1873, 0.3782], ["S", "1a", 0.7667, 0.4302, 0.8387]], "relaxed_in": "r²SCAN+rVV10", "starting_structure": "a calculated one from the Open Quantum Materials Database"}, "ground_state": {"method": "r²SCAN+rVV10", "program": "our DFT code", "energy_above_hull_meV_per_atom": 1, "magnetic_order": "none"}, "run_times": {"this_property": ["Our DFT code, r²SCAN+rVV10 single point with Bader charges (12 atoms, 120 k-points): 25 s on 16 vCPUs (Intel Xeon)."]}}